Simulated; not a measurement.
{"formula": "BaZnOTe", "space_group": "P6_3mc", "property": "refractive index and optical absorption", "method": {"name": "r²SCAN+rVV10 by independent particles, moved to HSE06's gap, without excitons, local fields, phonons or spin–orbit coupling", "program": "dft", "known_error": "In our tests on 54 crystals with direct gaps over 1.2 eV, it missed the refractive index measured below the gap by 3% on average, while Abbe numbers were about a quarter too high, and absorption near the edge was often only half the measured."}, "notes": ["If p, d or f levels of Te form a band edge, spin–orbit coupling mixes them, which can shrink the spread between polarisations.", "The onsets share the error of HSE06's gap. In our tests on 150 semiconductors to which it gave 1 to 4 eV, HSE06 missed the measured gap by 0.3 eV on average, and was up to about 1 eV too narrow in ionic ones.", "The remaining notes are on the crystal's structure and ground state.", "The gap in r²SCAN+rVV10 is typically 20 to 30% too narrow, by our tests.", "With spin–orbit coupling a gap in r²SCAN+rVV10 is usually too narrow, so it needn't be nearer the real one than the gap without."], "caution": "Some of these results are doubtful; see the notes after them.", "values": {"refractive_index_at_long_wavelengths": 2.34, "electronic_permittivity": 5.47, "refractive_index_at_589_nm": 2.49, "refractive_index_at_589_nm_by_polarisation": {"across c": 2.58, "along c": 2.28}, "birefringence_at_long_wavelengths": 0.22, "birefringence_at_589_nm": 0.306, "abbe_number": 11, "onset_of_direct_absorption_at_1_per_μm_eV": 3.07, "onset_above_band_gap_eV": 0.02, "onset_of_direct_absorption_at_10_per_μm_eV": 3.31, "direct_absorption_at_589_nm_per_μm": 0, "efficiency_of_an_ideal_solar_cell_0.5_μm_thick_by_direct_absorption_percent": 3.8}, "structure": {"cell": {"a": 4.302, "c": 12.691}, "sites": [["Ba", "2b", "1/3", "2/3", 0], ["Zn", "2a", 0, 0, 0.2037], ["O", "2a", 0, 0, 0.0549], ["Te", "2b", "1/3", "2/3", 0.285]], "relaxed_in": "r²SCAN+rVV10", "starting_structure": "a calculated one, made by putting other elements into a structure from the Materials Project or the Crystallography Open Database and relaxing it with the learned potential PET-OMat"}, "ground_state": {"method": "r²SCAN+rVV10", "program": "dft", "energy_above_hull_meV_per_atom": 34, "magnetic_order": "none"}, "notes_on_the_results": {"notes": ["Every transition is moved up by 0.50 eV, which makes the least direct gap 3.05 eV, as in HSE06. That is also its band gap.", "The transition across r²SCAN+rVV10's least direct gap, at Γ, is allowed: its Kane energy 2|p|²/m is 9.14 eV, as a mean over polarisations (14 across c and 0.00 along c). That is summed over the 2 transitions within about 0.03 eV of the lowest.", "Some polarisation reaches 1 per μm at 3.06 eV, and at 3.73 eV all of them do, a spread of 0.67 eV. By axis, it is first reached at 3.06 eV across c and 3.73 eV along c.", "Up to 10 eV, the mean ε₂, smoothed, has peaks of 11 at 4.5 eV, 7.9 at 5.4 eV and 11 at 6.6 eV.", "Sunlight (AM1.5G) offers 1.6 mA/cm² above the band gap of 3.05 eV, of which a film 500 nm thick on a mirror, with no reflection at its front, absorbs 1.5. With only the radiative loss of a perfect absorber with that gap, a film's efficiency would be 3.8%.", "Spin–orbit coupling, which is left out, narrows the least direct gap by 0.28 eV, and may move the onsets by as much."]}, "run_times": {"this_property": ["HSE06 single point with band energies (8 atoms, 54 k-points, bands at 2 k-points): 19 s on 16 vCPUs (AMD EPYC).", "r²SCAN+rVV10 single point with independent-particle optics, 2 runs (8 atoms, 147 k-points): 38 s (1 k-point for the optics, 27 empty bands) and 7.3 min (48 empty bands) on 4 vCPUs (Intel Xeon).", "Together these used 37 vCPU-minutes."]}}